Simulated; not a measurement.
{"formula": "CaMnAl11", "space_group": "C2/m", "property": "electric field gradients and quadrupole couplings", "method": {"name": "r²SCAN", "program": "dft", "known_error": "In our tests on 74 crystals, none a known magnet or with a U, 83 quadrupole couplings lay typically 10% from the measured ones, but small ones can be far off, and in four salts with nearly degenerate d orbitals Fe's Mössbauer splittings were mostly 1.6 to 3 times too large."}, "notes": ["The gradients are for atoms at rest. Vzz is the tensor's principal value of largest size. A coupling is the size of eQVzz/h, for the isotope's tabulated quadrupole moment Q (Stone, IAEA, INDC(NDS)-0833, 2021). A site's number counts its element's sites in the structure's order.", "The gradients are those of the magnetic state, whose order, uneven filling of the orbitals or slight distortion can give a site a gradient or an asymmetry that the structure's symmetry forbids. Where it makes a site's atoms differ, the largest is given. An NQR line leaves out the hyperfine field of that order, which would split it.", "The remaining notes are on the crystal's structure and ground state.", "r²SCAN can give a metal moments that are too large, or that the real one lacks, and can choose the wrong order."], "caution": "Some of these results are doubtful; see the notes after them.", "structure": {"cell": {"a": 5.215, "b": 12.85, "c": 7.034, "beta": 110.7}, "sites": [["Ca", "2a", 0, 0, 0], ["Mn", "2d", 0, 0.5, 0.5], ["Al", "2c", 0, 0, 0.5], ["Al", "4e", 0.25, 0.25, 0], ["Al", "8j", 0.1052, 0.3911, 0.2261], ["Al", "8j", 0.189, 0.1736, 0.36]], "relaxed_in": "r²SCAN", "starting_structure": "a calculated one from the Alexandria database"}, "values": {"sites": {"Ca": {"Vzz_1e21_V_per_m2": -0.96, "asymmetry": 0.53, "isotope": "43Ca", "quadrupole_coupling_size_MHz": 0.952, "highest_NQR_line_MHz": 0.198}, "Mn": {"Vzz_1e21_V_per_m2": 1.4, "asymmetry": 0.13, "isotope": "55Mn", "quadrupole_coupling_size_MHz": 11.2, "highest_NQR_line_MHz": 3.34}, "Al1": {"Vzz_1e21_V_per_m2": -2.39, "asymmetry": 0.28, "Vzz_axis": "along a (towards a neighbouring Mn)", "isotope": "27Al", "quadrupole_coupling_size_MHz": 8.48, "highest_NQR_line_MHz": 2.51}, "Al2": {"Vzz_1e21_V_per_m2": 0.9, "asymmetry": 0.33, "Vzz_axis": "at 80° to its shortest bond (to Al)", "isotope": "27Al", "quadrupole_coupling_size_MHz": 3.18, "highest_NQR_line_MHz": 0.935}, "Al3": {"Vzz_1e21_V_per_m2": 1.83, "asymmetry": 0.87, "Vzz_axis": "at 87° to its shortest bond (to Mn)", "isotope": "27Al", "quadrupole_coupling_size_MHz": 6.5, "highest_NQR_line_MHz": 1.76}, "Al4": {"Vzz_1e21_V_per_m2": -1.44, "asymmetry": 0.83, "Vzz_axis": "at 40° to its shortest bond (to Al)", "isotope": "27Al", "quadrupole_coupling_size_MHz": 5.1, "highest_NQR_line_MHz": 1.39}}}, "ground_state": {"method": "r²SCAN", "program": "dft", "energy_above_hull_meV_per_atom": 21, "magnetic_order": "antiferromagnetic"}, "notes_on_the_results": {"notes": ["By Löwdin's projections, Al1's p orbital along the axis of Vzz holds 0.85 electrons, and the two across it 0.72 each on average; Al3's p orbital along the axis of Vzz holds 0.69 electrons, and the two across it 0.76 each on average; Al4's p orbital along the axis of Vzz holds 0.76 electrons, and the two across it 0.66 each on average. These counts move charge from anions to cations, so they compare only between sites with like neighbours, and to about 0.03 electron. In our tests an imbalance of under 0.2 electron followed the gradient poorly.", "At Ca and Mn, a coarser mesh of k-points may change the gradient by up to a quarter, or by 0.04 × 10²¹ V/m² where it is small.", "Where the asymmetry is near 1, Vzz's sign and axis say little."]}, "run_times": {"this_property": ["r²SCAN single point with electric field gradients, 2 runs (26 atoms, spin-polarised): 24 s (120 k-points) and 32 s (240 k-points) on 16 vCPUs (AMD EPYC).", "r²SCAN single point (26 atoms, 240 k-points, spin-polarised): 40 s on 16 vCPUs (AMD EPYC).", "Together these used 26 vCPU-minutes."]}}